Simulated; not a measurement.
{"title": "The resistivity that dilute Ir adds to CoSi2", "method": "Plane-wave PAW DFT in our DFT code, at 570 eV with a Fermi–Dirac smearing of 0.1 eV. In a small cell of 81 sites, r²SCAN relaxed each defect from one or more shaken starts with no symmetry, and the lowest end was searched for lower electronic and magnetic states in each functional but LAK, which is run without spin, and only where r²SCAN finds no moment. A moment that gains under 0.01 eV is dropped. That form, and up to two within 0.2 eV of it, were then relaxed with their symmetry held in a large cell of 192 sites at the crystal's own lattice, which chose between them. The resistivity is that of a lone defect in the infinite metal, to all orders in the large cell's self-consistent potential (on 4×4×4 k-points), and is averaged over its equivalent sites and orientations. One at.% is one defect for each 100 of the crystal's atoms. Between the sites, a separate search in that small cell began from the host's own relaxed interstitials, with the guest in the place of a neighbouring host atom. Up to five of its lowest new ends were further starts, and were ranked in the large cell too. One is taken if it's lower by about 0.02 eV or more. PBEsol, RPBE and LAK take the same structure, scaled to their own volume of the crystal. It's the cold, dilute limit, with no phonons, clusters or Kondo effect, and with no spin–orbit coupling unless that is named.", "our tests": "In our r²SCAN tests on about ten symmetric defects in six good metals, a denser mesh or a smearing of 0.04 eV changed the resistivity by at most 2%, and a cell of half the size by at most 4% (or 5% for one very weak scatterer). On 28 impurities' places, about twice as many fresh starts of the same kinds found nothing lower by more than about 0.01 eV, but other kinds of start often did. The functionals' spread is no bound on the error. Every guest between the sites also had a separate search, which began with it in a host atom's place. That found a lower form for about one in twelve, all in compounds, and their records give that form or tell of it. About half of all the guests between the sites also had a wider search in VASP, which led to a form lower than ours for about 4% of them, so some of the rest probably have one too. Where H, B, C, N, O, F, P, S, Cl or Ar stands for a host atom, it was also searched from farther off that site. That found a lower form or pair at about one site in five, as their records say. Other guests had that search only in a few roomy hosts. About 600 of the searched sites also had a wider search in VASP, which led to a still lower form or pair at about 4% of them, so some of the rest probably have one too.", "lab check": "This method passed its lab check on elemental metals. The main method differed from the measured residual resistivities of 67 solutes and vacancies, in 12 elemental metals, by 30% on average, where our limit for passing is 35%. The 6 vacancies were off by a factor of 1.6 on average (5 too high), and the 12 solutes in cobalt by a factor of 1.6 on average (11 too low). The worst was a magnetic solute, too low by a factor of 4.9 in r²SCAN, but within a quarter in three other functionals. The main method differed from 6 less certain values, among them Ru's only two, by a factor of 2.3 on average. We found no measurement for Rh, Ir or a compound.", "host": {"formula": "CoSi2", "structure": "fluorite", "space group": "Fm-3m (225)", "a, b and c in r²SCAN, Å": [5.316, 5.316, 5.316]}, "defects": [{"defect": "Ir as an extra atom that has pushed Co off its site", "the added resistivity in the dilute limit, in µΩ·cm per at.%, as a mean over directions": {"r²SCAN": 8.25, "PBEsol": 8.69, "RPBE": 8.73, "LAK": 7.87}, "the methods' range, as % of their mean": 10, "that resistivity from the small cell, in r²SCAN": {"relaxed": 8.77, "relaxed, with spin–orbit coupling": 9.16}, "the relaxed defect, in r²SCAN": {"nearest atoms' distances from it, Å (and those of their sites in the perfect crystal)": ["4 Si at 2.42 (2.26)", "4 Si at 2.46 (2.35)", "1 Co at 2.63 (0.08)"], "largest move of a host atom, Å": 2.71, "its distance from the nearest site, which is Co's, Å": 0.08, "host atoms that moved over 1 Å": ["Co by 2.71 Å, to 2.27 Å from the nearest site, which is Si's"], "swelling of the crystal at a fixed number of sites, Å³, from the stress": 11.1, "Bader charge, e": -2.61, "host atoms' median Bader charges, e": {"Co": -1.16, "Si": 0.59}}, "search": {"starts": 2, "of which ended in this form": 1, "next lowest ends, in r²SCAN": [{"eV higher, in the large cell": 0.72, "nearest atoms": {"Si": 8, "Co": 6}, "shortest distance, Å": 2.47}]}, "doubts": ["Some of these results are doubtful; see the notes after them."], "notes_on_the_results": {"doubts": ["A host atom has moved 2.71 Å from its site, so the method is less reliable for it.", "In r²SCAN the pair of the guest and the pushed atom is hardly bound, if at all, as its energy is +0.08 eV against two separate defects, Ir on the Co site and an extra Co atom."]}}, {"defect": "Ir on the Co site", "the added resistivity in the dilute limit, in µΩ·cm per at.%, as a mean over directions": {"r²SCAN": 2.96, "PBEsol": 2.79, "RPBE": 2.81, "LAK": 3.11}, "the methods' range, as % of their mean": 11, "that resistivity from the small cell, in r²SCAN": {"relaxed": 3.16, "with the host's atoms left on their sites": 0.118, "relaxed, with spin–orbit coupling": 3.54}, "the relaxed defect, in r²SCAN": {"nearest atoms' distances from it, Å (and those of their sites in the perfect crystal)": ["8 Si at 2.43 (2.30)"], "largest move of a host atom, Å": 0.12, "swelling of the crystal at a fixed number of sites, Å³, from the stress": 8.3, "Bader charge, e": -2.65, "host atoms' median Bader charges, e": {"Co": -1.16, "Si": 0.58}}, "search": {"starts": 1}}, {"defect": "Ir on the Si site", "the added resistivity in the dilute limit, in µΩ·cm per at.%, as a mean over directions": {"r²SCAN": 26.6, "PBEsol": 26.3, "RPBE": 26.6, "LAK": 26.7}, "the methods' range, as % of their mean": 2, "that resistivity from the small cell, in r²SCAN": {"relaxed": 26.4, "with the host's atoms left on their sites": 26.8, "relaxed, with spin–orbit coupling": 26.2}, "the relaxed defect, in r²SCAN": {"nearest atoms' distances from it, Å (and those of their sites in the perfect crystal)": ["4 Co at 2.33 (2.30)", "6 Si at 2.69 (2.66)"], "largest move of a host atom, Å": 0.03, "swelling of the crystal at a fixed number of sites, Å³, from the stress": 4.2, "Bader charge, e": -0.59, "host atoms' median Bader charges, e": {"Co": -1.16, "Si": 0.58}}, "search": {"starts": 1}}], "where it sits": {"about": "Each place's energy over the lowest one's, in eV, with any host atom that it replaces returned to the crystal. Vibrations are left out, and this doesn't say how much dissolves. The energies depend on the host's chemical potentials, and are given at the two outer bounds, where one of its own point defects costs nothing. A compound that forms a second phase first can stop an eV or more short of either. A functional is left out if those defects lack it, or if in it they would form by themselves. A place that is lowest at both bounds is lowest at any composition, and otherwise these don't settle it.", "at the bound that is rich in Co": {"as an extra atom that has pushed Co off its site": {"r²SCAN": 0.08, "PBEsol": 0.07, "RPBE": 0.07}, "on the Co site": {"r²SCAN": 0.0, "PBEsol": 0.0, "RPBE": 0.0}, "on the Si site": {"r²SCAN": 1.21, "PBEsol": 1.27, "RPBE": 1.03}}, "at the bound that is rich in Si": {"as an extra atom that has pushed Co off its site": {"r²SCAN": 1.02, "PBEsol": 0.92, "RPBE": 0.97}, "on the Co site": {"r²SCAN": 0.0, "PBEsol": 0.0, "RPBE": 0.0}, "on the Si site": {"r²SCAN": 2.62, "PBEsol": 2.56, "RPBE": 2.39}}, "halfway between those": {"as an extra atom that has pushed Co off its site": {"r²SCAN": 0.55, "PBEsol": 0.49, "RPBE": 0.52}, "on the Co site": {"r²SCAN": 0.0, "PBEsol": 0.0, "RPBE": 0.0}, "on the Si site": {"r²SCAN": 1.91, "PBEsol": 1.92, "RPBE": 1.71}}}, "series": ["The resistivity of Ir between the sites in conductors for wiring", "The resistivity of foreign atoms between the sites of CoSi2", "The resistivity of Ir in place of an atom in conductors for wiring", "The resistivity of foreign atoms on the Co site of CoSi2", "The resistivity of foreign atoms on the Si site of CoSi2"], "structures, in r²SCAN": {"crystal": {"primitive vectors, Å": [[0.0, 2.658, 2.658], [2.658, 0.0, 2.658], [2.658, 2.658, 0.0]], "atoms, Å": ["Co 0 0 0", "Si 1.329 1.329 1.329", "Si 3.987 3.987 3.987"], "supercell, in primitive vectors": [[4, 0, 0], [0, 4, 0], [0, 0, 4]]}, "Ir as an extra atom that has pushed Co off its site": {"place in the crystal, Å": [2.658, 2.658, 0.076], "nearest atoms, from there": ["Ir 0 0 0", "Si -1.457 -1.457 1.265", "Si 1.457 1.457 1.265", "Si -1.457 1.457 1.265", "Si 1.457 -1.457 1.265", "Si -1.388 1.388 -1.48", "Si 1.388 -1.388 -1.48", "Si -1.388 -1.388 -1.48", "Si 1.388 1.388 -1.48", "Co 0 0 2.633", "Co 0 -2.594 2.606", "Co 2.594 0 2.606", "Co -2.594 0 2.606", "Co 0 2.594 2.606", "Co -2.694 -2.694 -0.104", "Co 2.694 2.694 -0.104", "Co -2.694 2.694 -0.104", "Co 2.694 -2.694 -0.104", "Co -2.672 0 -2.756", "Co 0 2.672 -2.756", "Co 0 -2.672 -2.756", "Co 2.672 0 -2.756"]}, "Ir on the Co site": {"place in the crystal, Å": [0.0, 0.0, 0.0], "nearest atoms, from there": ["Ir 0 0 0", "Si 1.4 1.4 1.4", "Si -1.4 -1.4 1.4", "Si -1.4 1.4 -1.4", "Si -1.4 1.4 1.4", "Si 1.4 -1.4 -1.4", "Si 1.4 -1.4 1.4", "Si 1.4 1.4 -1.4", "Si -1.4 -1.4 -1.4", "Co 2.677 2.677 0", "Co -2.677 -2.677 0", "Co 2.677 0 2.677", "Co 0 -2.677 2.677", "Co -2.677 0 -2.677", "Co 0 2.677 -2.677", "Co 0 2.677 2.677", "Co -2.677 0 2.677", "Co -2.677 2.677 0", "Co 0 -2.677 -2.677", "Co 2.677 0 -2.677", "Co 2.677 -2.677 0"]}, "Ir on the Si site": {"place in the crystal, Å": [1.329, 1.329, 1.329], "nearest atoms, from there": ["Ir 0 0 0", "Co -1.343 -1.343 -1.343", "Co 1.343 1.343 -1.343", "Co 1.343 -1.343 1.343", "Co -1.343 1.343 1.343", "Si 0 0 2.685", "Si 0 2.685 0", "Si -2.685 0 0", "Si 2.685 0 0", "Si 0 -2.685 0", "Si 0 0 -2.685", "Si 2.68 2.68 -0.01", "Si -2.68 -2.68 -0.01", "Si 2.68 -0.01 2.68", "Si 0.01 -2.68 2.68", "Si -2.68 -0.01 -2.68", "Si 0.01 2.68 -2.68", "Si -0.01 2.68 2.68", "Si -2.68 0.01 2.68", "Si -2.68 2.68 0.01", "Si -0.01 -2.68 -2.68", "Si 2.68 0.01 -2.68", "Si 2.68 -2.68 0.01"]}}, "run_times": ["r²SCAN relaxation of the perfect crystal in our DFT code (3 atoms): 4 s on 8 vCPUs (AMD EPYC).", "r²SCAN relaxations from several starts, without symmetry, in our DFT code, 4 runs (81 to 82 atoms): 313 to 1,008 s each on 16 vCPUs (AMD EPYC, Intel Xeon, Intel Xeon Platinum 8488C).", "r²SCAN relaxation in our DFT code, 4 runs (192 to 193 atoms): 78 to 249 s each on 16 vCPUs (AMD EPYC, Intel Xeon, Intel Xeon Platinum 8488C).", "r²SCAN search for lower electronic states in our DFT code, 3 runs (81 to 82 atoms): 177 to 530 s each on 16 vCPUs (AMD EPYC 9R45, Intel Xeon 6975P-C).", "PBEsol stresses of the perfect crystal, for its volume, in our DFT code (3 atoms): 7 s on 8 vCPUs (AMD EPYC).", "PBEsol search for lower electronic states in our DFT code, 3 runs (81 to 82 atoms): 105 to 227 s each on 16 vCPUs (AMD EPYC 9R45, Intel Xeon 6975P-C).", "RPBE stresses of the perfect crystal, for its volume, in our DFT code (3 atoms): 8 s on 8 vCPUs (AMD EPYC).", "RPBE search for lower electronic states in our DFT code, 3 runs (81 to 82 atoms): 84 to 211 s each on 16 vCPUs (AMD EPYC, AMD EPYC 9755).", "r²SCAN residual resistivity in our DFT code, 8 runs (81 to 193 atoms): 54 to 795 s each on 16 vCPUs (AMD EPYC, Intel Xeon, Intel Xeon 6975P-C).", "PBEsol residual resistivity in our DFT code, 3 runs (192 to 193 atoms): 212 to 820 s each on 16 vCPUs (AMD EPYC 9755, Intel Xeon).", "RPBE residual resistivity in our DFT code, 3 runs (192 to 193 atoms): 206 to 311 s each on 16 vCPUs (AMD EPYC, Intel Xeon 6975P-C).", "LAK stresses of the perfect crystal, for its volume, in our DFT code (3 atoms): 12 s on 8 vCPUs (AMD EPYC).", "LAK residual resistivity in our DFT code, 3 runs (192 to 193 atoms): 210 to 643 s each on 16 vCPUs (AMD EPYC 9R45, Intel Xeon, Intel Xeon 6975P-C).", "r²SCAN+SOC residual resistivity in our DFT code, 3 runs (81 to 82 atoms): 378 to 604 s each on 16 vCPUs (AMD EPYC, Intel Xeon, Intel Xeon 6975P-C).", "r²SCAN single point on the perfect supercell in our DFT code, 2 runs (81 to 192 atoms): 10 to 18 s each on 16 vCPUs (AMD EPYC).", "PBEsol single point on the perfect supercell in our DFT code (192 atoms): 19 s on 16 vCPUs (AMD EPYC).", "RPBE single point on the perfect supercell in our DFT code (192 atoms): 17 s on 16 vCPUs (AMD EPYC).", "r²SCAN stresses of the perfect crystal, for its volume, in our DFT code (3 atoms): 13 s on 8 vCPUs (AMD EPYC)."]}